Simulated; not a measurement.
{"formula": "YAgSnS3", "space_group": "Pnma", "property": "refractive index and optical absorption", "method": {"name": "r²SCAN by independent particles, moved to HSE06's gap, without excitons, local fields, phonons or spin–orbit coupling", "program": "dft", "known_error": "In our tests on 54 crystals with direct gaps over 1.2 eV, it missed the refractive index measured below the gap by 3% on average, while Abbe numbers were about a quarter too high, and absorption near the edge was often only half the measured."}, "notes": ["The onsets share the error of HSE06's gap. In our tests on 80 compounds of Cu or Ag, HSE06 missed the measured gap by 0.35 eV on average, and was usually too narrow.", "The remaining notes are on the crystal's structure and ground state.", "r²SCAN puts Cu's and Ag's filled d levels too high, so such a compound's gap is typically 0.6 to 1.1 eV too narrow, and can close."], "values": {"refractive_index_at_long_wavelengths": 2.79, "electronic_permittivity": 7.77, "refractive_index_at_589_nm": 3.13, "refractive_index_at_589_nm_by_polarisation": {"along a": 3.23, "along b": 3.13, "along c": 3.01}, "birefringence_at_long_wavelengths": 0.154, "birefringence_at_589_nm": 0.215, "abbe_number": null, "onset_of_direct_absorption_at_1_per_μm_eV": 2.47, "onset_above_band_gap_eV": 0.18, "onset_of_direct_absorption_at_10_per_μm_eV": 2.84, "direct_absorption_at_589_nm_per_μm": 0, "efficiency_of_an_ideal_solar_cell_0.5_μm_thick_by_direct_absorption_percent": 12.6}, "structure": {"cell": {"a": 12.974, "b": 4.033, "c": 11.08}, "sites": [["Ag", "4c", 0.0289, 0.25, 0.0852], ["Y", "4c", 0.4917, 0.25, 0.8426], ["Sn", "4c", 0.2595, 0.25, 0.462], ["S", "4c", 0.1061, 0.25, 0.8686], ["S", "4c", 0.1387, 0.25, 0.2737], ["S", "4c", 0.3883, 0.25, 0.0577]], "relaxed_in": "r²SCAN", "starting_structure": "a calculated one from the Open Quantum Materials Database"}, "ground_state": {"method": "r²SCAN", "program": "dft", "energy_above_hull_meV_per_atom": 60, "magnetic_order": "none"}, "notes_on_the_results": {"notes": ["Every transition is moved up by 0.43 eV, which makes the least direct gap 2.31 eV, as in HSE06. The band gap in HSE06 is 2.28 eV, and without phonons nothing is absorbed between the two.", "The transition across r²SCAN's least direct gap, at Γ, is forbidden or nearly so: its Kane energy 2|p|²/m is under 0.01 eV. The first transition at that point whose mean Kane energy is 1 eV or more lies 0.15 eV higher.", "Some polarisation reaches 1 per μm at 2.44 eV, and at 2.54 eV all of them do, a spread of 0.10 eV. By axis, it is first reached at 2.44 eV along a, 2.54 eV along b and 2.46 eV along c.", "Up to 9 eV, the mean ε₂, smoothed by 0.1 eV, has a peak of 12 at 4.6 eV.", "The mean index rises by 0.4521 from 656 to 486 nm, for an Abbe number of 4.7, which doesn't count, since the crystal absorbs at or near those wavelengths.", "Sunlight (AM1.5G) offers 9.2 mA/cm² above the band gap of 2.28 eV, of which a film 500 nm thick on a mirror, with no reflection at its front, absorbs 6.9. With only the radiative loss of a perfect absorber with that gap, a film's efficiency would be 12.6%."]}, "run_times": {"this_property": ["HSE06 single point with band energies (24 atoms, 24 k-points, bands at 5 k-points): 54 s on 32 vCPUs (Intel Xeon).", "r²SCAN single point with independent-particle optics (24 atoms, 32 k-points, 250 bands, k·p interpolation between the k-points): 4.6 min on 4 vCPUs (Intel Xeon).", "r²SCAN single point with independent-particle optics (24 atoms, 32 k-points, 1 k-point for the optics, 61 empty bands): 86 s on 4 vCPUs (Intel Xeon).", "Together these used 53 vCPU-minutes."]}}